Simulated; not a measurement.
{"formula": "AlAs", "space_group": "F-43m", "property": "the optical frequencies, with the atoms that move in each", "method": {"name": "lattice dynamics at Γ, starting from the crystal as relaxed in r²SCAN+rVV10", "program": "our DFT code", "run_in": "r²SCAN+rVV10", "as_run": ["Our DFT code calculated the vibrations at Γ from displacements in r²SCAN+rVV10, for the relaxed crystal."], "in_general": "The harmonic frequencies at the zone centre of the primitive cell are calculated in the ground state's own method and magnetic order, for a metal or an insulator. They leave out the longitudinal shift, anharmonicity and the rest of the zone, so they can't show that a crystal is stable. Against 15 or more crystals' measurements, r²SCAN's and HSE06's highest frequency was typically 2 or 3% off, more if soft. Our DFT code gives the force constants, or VASP the forces on displaced atoms, from which our own scripts take them. The scripts impose the crystal's symmetry and the acoustic sum rule, and find the modes."}, "notes": ["Our DFT code calculated the vibrations at Γ from displacements in r²SCAN+rVV10, for the relaxed crystal."], "structure": {"cell": {"a": 5.665}, "sites": [["Al", "4a", 0, 0, 0], ["As", "4c", 0.25, 0.25, 0.25]], "relaxed_in": "r²SCAN+rVV10", "starting_structure": "a measured one from the Crystallography Open Database"}, "values": {"lowest_optical_vibration_at_Γ_in_cm⁻¹": 360, "highest_vibration_at_Γ_without_the_longitudinal_shift_in_cm⁻¹": 360}, "notes_on_the_results": {"notes": ["Optical vibrations at Γ in cm⁻¹: 360 (×3). Its kinetic energy is 74% Al and 26% As. In a polar crystal these are the transverse frequencies.", "Each element's frequency in cm⁻¹, if one of its atoms moved in every primitive cell, all in step, with the other atoms held, as a root mean square over sites and directions: Al 309 and As 185. The root mean square of all the frequencies at Γ, with the three acoustic ones as zero, is 255 cm⁻¹."]}, "run_times": {"this_calculation": ["Our DFT code, r²SCAN+rVV10 finite-difference Γ-point phonons with their ground state (2 atoms, 7×7×7 k-mesh): 22 s on 4 vCPUs (Intel Xeon)."]}}